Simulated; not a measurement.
{"property": "core-level binding energies and their shifts (XPS)", "surface": "bare GaN(10-10)", "species": "HfCl4 (hafnium tetrachloride), adsorbed whole. Its Hf is bonded to 2 N of the surface; 4 of its Cl are each bonded to 1 Ga of the surface.", "structure_from": "r²SCAN+rVV10 in our DFT code relaxed it, after a search with a learned potential. It's the lowest structure found in which the adsorbate stays whole, and its reactions, which may lead lower, weren't searched for. In that functional it lies at -3.96 eV from the clean slab and the free adsorbate.", "series": ["Core levels after adsorption of compounds of Hf on bare GaN(10-10), changing the ligands", "Core levels after adsorption of the compounds MCl4 on bare GaN(10-10), changing the central atom M", "Core levels after adsorption of HfCl4 on the bare nonpolar faces of hexagonal semiconductors, changing the compound", "Core levels after adsorption of HfCl4 on GaN(10-10), changing how the surface is ended"], "slab": "The slab was cut from the bulk crystal, with 4 bilayers and a bare, relaxed back. The lowest 2 are held. Here its cell has 48 Ga, 48 N, Hf and 4 Cl in all, on 0.99 nm², which makes 1.01 of the added species per nm².", "definition": "A binding energy is the energy that takes one electron out of that atom's core shell, with the other electrons relaxed and the nuclei held, as in the main line of an X-ray photoelectron spectrum (XPS). It counts from the clean face's vacuum level, with the substrate's own lines held where they are on the clean face, as spectra are aligned in practice. A measured spectrum counts from the sample's Fermi level, and so lies several eV lower, so it's the distances between the lines here, the substrate's included, that compare with one. A shift is this line less the other, so that a positive one is a higher binding energy. Its initial-state part is the change in the depth of the shell's Kohn–Sham level without a hole, and its final-state part is the rest, which is negative where the hole is better screened. Satellites, multiplets and vibrations are left out.", "method": "Plane-wave PAW DFT in VASP 6.6.1, in r²SCAN, HSE06 and PBEsol, all on that one structure, with a cutoff of 450 eV, real-space projectors, Gaussian smearing of 0.05 eV, the Γ point, and the Coulomb kernel cut off across the vacuum. The PAW files are Ga_d, N_GW, Hf_sv_GW and Cl_GW. Each energy is the difference of two self-consistent total energies, with and without the hole (ΔSCF). The hole is spherical and has no spin, and the rest of the core is frozen. The runs have no spin. The electron leaves the slab. Our own classical correction turns the thin slab, with a hole in every cell, into a thick solid with one hole. It treats the hole as a charge in a layered dielectric (after Komsa and Pasquarello, Phys. Rev. Lett. 110, 095505, 2013), whose permittivity is the slab's own answer to a field in r²SCAN. With a hole the bands' fillings are held, with few or no empty bands, so VASP's warnings of too few bands and of their order are expected. The energy is minimised until a step gains under 3 meV, or for at most 16 steps (twice, if those still gain over 30), in PBEsol from the ground state's orbitals, and then in each other functional from the last one's. That aims at the state which grows out of the ground state, though where the hole pulls an empty level down, electrons can drift into it. Charges are Bader's, from critic2, and count the hole's own. They're only a rough guide to a shift, since a hole makes its atom's basin swell, and the border between two atoms of one element moves easily. So a species' gain of Bader electrons overstates what the hole draws from the slab, most of all where its atom is bonded to the surface. A bond here is a distance within about 0.4 Å of the sum of two covalent radii.", "scale": "The calculation gives only differences, so each functional is made to match one measured line of each element, which no shift depends on: Hf 4f7/2 at 14.2 eV from the Fermi level in hafnium (as given by the X-Ray Data Booklet), with HSE06 made to match r²SCAN on HfCl4 gas instead; Cl 2p3/2 at 207.39 eV in HCl gas (as given by Beach, 1985); Ga 2p3/2 at 1116.4 eV from the Fermi level in gallium (as given by the X-Ray Data Booklet), with HSE06 made to match r²SCAN on GaMe3 gas instead; N 1s at 405.52 eV in NH3 gas (as given by Jana and Herbert, 2023). ", "known_errors": "Our lab check was on OH, water and small molecules on oxides, half of them on TiO₂. r²SCAN missed 14 measured shifts between two lines of one element in one sample by 0.30 eV on average, or 11% of their mean size (HSE06 by 0.31 eV and PBEsol by 0.29 eV), and by 1.1 at most, and had the right sign in 14 of the 14 of 0.2 eV or more. It missed 4 distances between lines of unlike elements by 0.34 eV on average, or 0.16% (HSE06 by 0.26 eV and PBEsol by 0.53 eV), and by 0.5 at most. That met our own marks. It had no case like this one, with such a species on this sort of substrate, so these values' errors may be larger. A transition metal's own line in a compound is less sure: r²SCAN missed 6 measured shifts of Ti, Cr, Fe and Co between gases by 0.45 eV on average, or 18% (HSE06 by 0.30 eV). The scale of Hf and Ga is set in a metallic crystal, and carries over to other materials less well. On such scales r²SCAN's binding energies of gases were off from measurements by -0.1 to +0.1 eV for Sn, -1.2 to -0.3 eV for Ti, -1.1 to -0.3 eV for Cr, +0.3 to +0.4 eV for Fe and +0.2 to +0.9 eV for Co (at most 0.3%), and no other element was tested. A distance between such a line and another element's has that error too, and shifts between like compounds should be surer. On the molecules by which we chose the PAW files, r²SCAN's shifts differed on average from those of all-electron PySCF, whose whole core relaxes, by 0.04 eV for Hf (2%; 3 molecules; 0.25 eV in the final-state part alone), 0.09 eV for Cl (3%; 7 molecules; 0.03 eV in the final-state part alone), 0.04 eV for Ga (2%; 4 molecules; 0.29 eV in the final-state part alone) and 0.04 eV for N (1%; 8 molecules; 0.02 eV in the final-state part alone). In tests on a few insulators and semiconductors, a line moved by 0.03 eV on average and 0.16 at most with the holes twice as far apart, at the same coverage (21 holes, in PBEsol); by 0.03 eV on average and 0.10 at most with a thicker slab (9 holes, in PBEsol); by 0.01 eV on average and 0.08 at most with a finer k-mesh (15 holes, in PBEsol); by 0.03 eV on average and 0.13 at most with a cutoff of 600 eV and exact projectors (9 holes, in r²SCAN). Between our thin slabs of one compound, the distance of the substrate's own lines from each other varies by up to about 0.4 eV (0.7 in SrTiO₃). No shift of a surface species from a free molecule was checked against measurements, and such a one also has the error of the face's vacuum level. The lines are for this coverage, and include the field of the species in the other cells. In three PBEsol tests outside metals, a quarter of the coverage moved a line by 0.14 to 0.37 eV, or 14 to 27% of the species' change to the vacuum level. A line also depends on its structure: bonds 0.02 Å shorter moved one molecule's Hf 4f by 0.22 eV.", "substrate": {"about": "Its own lines are of a hole on one atom near the clean slab's middle, which is only 5 Å under its outermost atoms, moved by their initial-state shifts to the mean of that element's atoms there.", "binding_energy_eV": {"Ga 2p3/2": {"r²SCAN": 1121.56, "HSE06": 1121.52, "PBEsol": 1121.49}, "N 1s": {"r²SCAN": 401.79, "HSE06": 401.79, "PBEsol": 402.08}}, "electronic_permittivity_in_the_slab's_middle_in_r²SCAN": 5.9, "change_of_the_vacuum_level_from_the_clean_face's_in_r²SCAN_eV": 0.26}, "lines": [{"line": "Hf 4f7/2", "atom": "Hf1", "which_is": "Hf in HfCl4, bonded to 4 Cl, and to 2 N of the surface", "atoms_like_it_with_itself": 1, "bond_lengths_ang": {"Cl": [2.58, 2.58, 2.64, 2.64], "surface N": [2.1, 2.1]}, "height_over_the_clean_face's_outermost_heavy_atom_ang": 1.5, "doubt": "Its energy was slow to settle, probably as electrons drifted into a level that the hole pulls down. So every functional's value may include some or all of that transfer, and a measured line may be split, or lie higher. ", "binding_energy_eV": {"r²SCAN": 22.28, "HSE06": 22.28, "PBEsol": 21.9}, "shifts": [{"from": "free HfCl4's Hf bonded to 4 Cl", "eV": {"r²SCAN": -1.99, "HSE06": -1.99, "PBEsol": -1.99}, "initial-state_part_in_r²SCAN_eV": -0.11, "final-state_part_in_r²SCAN_eV": -1.88}], "in_r²SCAN": {"bader_charge_without_and_with_the_hole_e": [2.36, 2.31], "species'_gain_of_bader_electrons_with_the_hole": 0.63, "correction_for_the_hole's_images_already_included_eV": 3.24}}, {"line": "Cl 2p3/2", "atom": "Cl2", "which_is": "Cl in HfCl4, bonded to Hf, and to Ga of the surface", "atoms_like_it_with_itself": 4, "bond_lengths_ang": {"Hf": [2.58], "surface Ga": [2.44]}, "height_over_the_clean_face's_outermost_heavy_atom_ang": 2.1, "binding_energy_eV": {"r²SCAN": 204.18, "HSE06": 204.16, "PBEsol": 204.18}, "shifts": [{"from": "free HfCl4's Cl bonded to Hf", "eV": {"r²SCAN": -1.95, "HSE06": -1.99, "PBEsol": -1.95}, "initial-state_part_in_r²SCAN_eV": -0.32, "final-state_part_in_r²SCAN_eV": -1.63}], "in_r²SCAN": {"bader_charge_without_and_with_the_hole_e": [-0.65, 0.03], "species'_gain_of_bader_electrons_with_the_hole": 0.27, "range_of_the_like_atoms'_initial-state_shifts_from_this_one_eV": [0.0, 0.17], "correction_for_the_hole's_images_already_included_eV": 3.4}}, {"line": "Ga 2p3/2", "atom": "Ga3", "which_is": "surface Ga bonded to 3 N, and to Cl of the species", "atoms_like_it_with_itself": 2, "bond_lengths_ang": {"N": [1.83, 1.94, 1.95], "species Cl": [2.44]}, "height_over_the_clean_face's_outermost_heavy_atom_ang": 0.0, "binding_energy_eV": {"r²SCAN": 1121.97, "HSE06": 1121.97, "PBEsol": 1121.86}, "shifts": [{"from": "the substrate's own line", "eV": {"r²SCAN": 0.41, "HSE06": 0.46, "PBEsol": 0.37}, "initial-state_part_in_r²SCAN_eV": 0.31, "final-state_part_in_r²SCAN_eV": 0.1}], "in_r²SCAN": {"bader_charge_without_and_with_the_hole_e": [1.58, 1.87], "correction_for_the_hole's_images_already_included_eV": 3.16}}, {"line": "Ga 2p3/2", "atom": "Ga4", "which_is": "surface Ga bonded to 3 N, and to Cl of the species", "atoms_like_it_with_itself": 2, "bond_lengths_ang": {"N": [1.89, 1.91, 1.94], "species Cl": [2.36]}, "height_over_the_clean_face's_outermost_heavy_atom_ang": -0.1, "binding_energy_eV": {"r²SCAN": 1122.56, "HSE06": 1122.57, "PBEsol": 1122.42}, "shifts": [{"from": "the substrate's own line", "eV": {"r²SCAN": 1.0, "HSE06": 1.06, "PBEsol": 0.93}, "initial-state_part_in_r²SCAN_eV": 0.93, "final-state_part_in_r²SCAN_eV": 0.07}], "in_r²SCAN": {"bader_charge_without_and_with_the_hole_e": [1.59, 1.88], "correction_for_the_hole's_images_already_included_eV": 3.18}}, {"line": "N 1s", "atom": "N5", "which_is": "surface N bonded to 3 Ga, and to Hf of the species", "atoms_like_it_with_itself": 2, "bond_lengths_ang": {"Ga": [1.94, 1.94, 1.98], "species Hf": [2.1]}, "height_over_the_clean_face's_outermost_heavy_atom_ang": -0.1, "binding_energy_eV": {"r²SCAN": 401.76, "HSE06": 401.81, "PBEsol": 402.04}, "shifts": [{"from": "the substrate's own line", "eV": {"r²SCAN": -0.03, "HSE06": 0.02, "PBEsol": -0.04}, "initial-state_part_in_r²SCAN_eV": -0.1, "final-state_part_in_r²SCAN_eV": 0.07}], "in_r²SCAN": {"bader_charge_without_and_with_the_hole_e": [-1.59, -1.34], "correction_for_the_hole's_images_already_included_eV": 3.19}}], "agreement_of_the_functionals": {"shifts_whose_sign_they_agree_on": 4, "shifts_whose_sign_they_disagree_on": 0, "other_shifts_within_0.1_eV_of_zero_in_one_or_more": 1, "their_mean_span": "0.07 eV, or 6% of the shifts' mean size"}, "clean_face's_top_atoms'_binding_energies_in_r²SCAN_eV": ["N bonded to 3 Ga, 0.0 Å deep: 400.98", "Ga bonded to 3 N, 0.3 Å deep: 1122.21", "Ga bonded to 4 N, 0.8 Å deep: 1121.22", "N bonded to 4 Ga, 0.9 Å deep: 402.21"], "structure": {"about": "In Å, with z along the outward normal. The atoms with lines are numbered, and the rest of the species and the slab's nearest atoms follow.", "cell_ang": [[10.845, 0.0, 0.0], [-4.937, 9.095, 0.0], [0.0, 0.0, 22.0]], "atoms": ["Hf1 0.00 0.00 0.00", "Cl2 0.48 2.46 0.63", "Ga3 -0.09 3.49 -1.50", "Ga4 2.41 -1.12 -1.55", "N5 1.34 0.50 -1.53", "Cl 2.32 -0.97 0.80", "Cl -2.32 0.94 0.63", "Cl -0.46 -2.47 0.80", "N -0.96 5.11 -1.46", "N 4.13 -0.96 -2.33", "N 1.35 -2.49 -2.34", "Ga -0.24 0.44 -2.66", "N 1.66 3.57 -2.33", "N -1.14 2.10 -2.38", "Ga 2.57 1.87 -2.25", "N -1.15 -0.85 -1.53", "Ga -0.38 -2.63 -1.55", "Ga -2.88 1.98 -1.50", "Ga -2.64 4.87 -2.25", "Ga 0.14 6.40 -2.24", "Ga 1.05 -1.94 -4.22", "Ga 3.82 -0.38 -4.22", "Ga 1.34 4.17 -4.21", "Ga -1.47 2.70 -4.23", "N 0.12 -0.23 -4.35", "N 2.87 1.32 -4.16", "Ga 2.68 5.03 -1.69", "Ga 5.16 0.50 -1.69", "N 4.27 2.05 -1.46", "N 6.95 0.55 -2.33"]}, "run_times": ["the ground state of a slab in VASP, in PBEsol and then r²SCAN and then HSE06, with its answer to a field (101 atoms): 2,182 s on 16 vCPUs (AMD EPYC).", "a core hole of a slab in VASP, in PBEsol and then r²SCAN and then HSE06, 5 runs (101 atoms): 1,199 to 2,011 s each on 16 vCPUs (AMD EPYC, Intel Xeon)."]}